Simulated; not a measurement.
{"formula": "Rb2TeSe2", "space_group": "Cmc2_1", "property": "electronic permittivity and Born charges", "method": {"name": "HSE06 perturbation theory, with the ions held, on the structure from r²SCAN+rVV10", "program": "dft", "known_error": "In our tests of HSE06 on 19 crystals without moments, the electronic permittivity was typically 2% from the measured one, and at worst 35% too low."}, "notes": ["The indices and the reflectance, at normal incidence, hold well below the gap and above the vibrations, and the polarisability is by Clausius and Mossotti's relation. A single permittivity is a mean over directions, and the single index and the reflectance follow from the mean electronic permittivity. The principal indices are listed lowest first, and the birefringence is their spread.", "Tensors have x along a and y in the plane of a and b, and a Born tensor is that of the atom at its site's listed position, with a row for each direction of the field. An element's sites are numbered in the structure's order.", "The structure's stability wasn't tested in HSE06.", "The values leave out spin–orbit coupling.", "The remaining notes are on the crystal's structure and ground state.", "Without spin–orbit coupling, a narrow gap in r²SCAN+rVV10 of a compound of Sb, Te, Hg or Tl can be too wide as well as too narrow."], "caution": "Some of these results are doubtful; see the notes after them.", "structure": {"cell": {"a": 7.917, "b": 10.927, "c": 7.972}, "sites": [["Rb", "4a", 0, 0.0767, 0], ["Rb", "4a", 0, 0.3996, 0.2], ["Te", "4a", 0, 0.279, 0.6419], ["Se", "8b", 0.2544, 0.1609, 0.3386]], "relaxed_in": "r²SCAN+rVV10", "starting_structure": "a calculated one from the Materials Cloud three-dimensional crystals database, as copied in the data set Massive Atomic Diversity"}, "values": {"electronic_permittivity": 5.73, "refractive_index": 2.39, "principal_refractive_indices": [1.89, 2.506, 2.71], "birefringence": 0.82, "reflectance_below_the_gap": 0.169, "electronic_polarisability_Å3_per_formula_unit": 25.2, "electronic_permittivity_tensor": [[7.34, 0, 0], [0, 3.57, 0], [0, 0, 6.28]], "born_charges_e": [{"site": "Rb1", "mean": 1.25, "tensor": [[1.31, 0, 0], [0, 1.33, 0.13], [0, 0.1, 1.11]]}, {"site": "Rb2", "mean": 1.16, "tensor": [[0.95, 0, 0], [0, 1.29, 0.09], [0, 0.07, 1.24]]}, {"site": "Te", "mean": 1.25, "tensor": [[2.76, 0, 0], [0, -0.44, 0.84], [0, 1.7, 1.43]]}, {"site": "Se", "mean": -1.83, "tensor": [[-2.51, -0.51, 1.19], [-0.14, -1.09, 0.13], [0.81, 0.4, -1.89]]}]}, "ground_state": {"method": "r²SCAN+rVV10", "program": "dft", "energy_above_hull_meV_per_atom": 0, "magnetic_order": "none"}, "notes_on_the_results": {"notes": ["Where the gap without exact exchange is narrow or closed, as it is here, HSE06's electronic permittivity can be far off."]}, "run_times": {"this_property": ["HSE06 single point (10 atoms, 36 k-points): 38 s on 16 vCPUs (AMD EPYC).", "HSE06 DFPT permittivity and Born charges with their ground state (10 atoms, 36 k-points, further k-points of its own for the field's response): 1.9 min on 32 vCPUs (AMD EPYC).", "Together these used 70 vCPU-minutes."]}}